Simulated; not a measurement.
{"formula": "Na2Cr3Cl8", "space_group": "C2/m", "property": "magnetic ground state among collinear orders", "method": {"name": "r²SCAN+U+rVV10 (U = 1 eV on Cr)", "program": "dft", "known_error": "On oxides and halides with a U in our tests, it told rightly whether a magnet has a net moment or is an antiferromagnet in 158 of 184, missed measured ordered moments by 0.3 μB on average, and gave an order to 10 of 11 that really have none. Its competing phases and elements may have used any of our builds. Put on one zero, their energies agreed within 0.13 meV per atom in nine of ten, but about one magnetic run in fifty ended in another state."}, "notes": ["The moments are spins alone, and a site's is that within a sphere whose radius is about 0.4 of its atom's shortest bond.", "A label such as Cr1 counts that element's sites, in the structure's order.", "In our tests on five chlorides and bromides, the gap in r²SCAN with a U was up to 1.5 eV too narrow."], "caution": "Some of these results are doubtful; see the notes after them.", "values": {"magnetic_order": "antiferromagnetic", "kind_of_order_is_decided_in_this_method": true, "net_moment_μB_per_formula_unit": 0.0, "site_moments_μB": {"Cr1": [3.43, -3.43], "Cr2": [3.45, -3.45], "Cl1": [0.03, -0.03], "Cl3": [0.03, -0.03]}, "list_of_orders": [{"order": "the ground state's order (spins opposed in all of the Cr2–Cr2 pairs at 3.50 Å, none at 3.56 Å, all of the Cr1–Cr2 pairs at 3.81 Å and half of the Cr2–Cr2 pairs at 6.64 Å)", "energy_meV_per_magnetic_atom": -11.6}, {"order": "spins opposed in all of the Cr2–Cr2 pairs at 3.50 Å, all at 3.56 Å, half of the Cr1–Cr2 pairs at 3.81 Å and all of the Cr2–Cr2 pairs at 6.64 Å", "energy_meV_per_magnetic_atom": -10.1}, {"order": "spins opposed in all of the Cr2–Cr2 pairs at 3.50 Å, all at 3.56 Å, half of the Cr1–Cr2 pairs at 3.81 Å and none of the Cr2–Cr2 pairs at 6.64 Å", "energy_meV_per_magnetic_atom": -10.0}, {"order": "parallel spins", "energy_meV_per_magnetic_atom": 0}]}, "structure": {"cell": {"a": 13.322, "b": 7.032, "c": 6.72, "beta": 104.84}, "sites": [["Na", "4i", 0.2644, 0, 0.8429], ["Cr", "2a", 0, 0, 0], ["Cr", "4h", 0, 0.2533, 0.5], ["Cl", "4i", 0.112, 0, 0.4336], ["Cl", "4i", 0.3864, 0, 0.5585], ["Cl", "8j", 0.1081, 0.2379, 0.9095]], "relaxed_in": "r²SCAN+U+rVV10 (U = 1 eV on Cr)", "starting_structure": "a calculated one from the Alexandria database"}, "ground_state": {"method": "r²SCAN+U+rVV10", "program": "dft", "energy_above_hull_meV_per_atom": 19}, "notes_on_the_results": {"notes": ["By their coarse meshes of k-points, the list's energies can be several meV off.", "Spins are opposed in all of the Cr2–Cr2 pairs at 3.47 Å and in none at 3.56 Å. The spins form alternating (110) layers, 1.6 to 3.0 Å apart.", "This is the lowest state found from 13 collinear starts. The list's distances and energies, per Cr, are from rougher runs with fewer k-points, on the structure relaxed from parallel spins. With the two compared states relaxed and with the full k-points, this state lies 12.4 meV per Cr below parallel spins. The list leaves out further states, from −7.4 up.", "The electrons with a U may settle in several states, and this is the lowest that a search found in this cell."]}}